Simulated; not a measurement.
{"formula": "ZrW2O8", "space_group": "P-3m1", "property": "electronic permittivity and Born charges", "method": {"name": "HSE06 perturbation theory, with the ions held, on the structure from r²SCAN+rVV10", "program": "dft", "known_error": "In our tests of HSE06 on 19 crystals without moments, the electronic permittivity was typically 2% from the measured one, and at worst 35% too low."}, "notes": ["The indices and the reflectance, at normal incidence, hold well below the gap and above the vibrations, and the polarisability is by Clausius and Mossotti's relation. A single permittivity is a mean over directions, and the single index and the reflectance follow from the mean electronic permittivity. The principal indices are listed lowest first, and the birefringence is their spread.", "Tensors have x along a and y in the plane of a and b, and a Born tensor is that of the atom at its site's listed position, with a row for each direction of the field. An element's sites are numbered in the structure's order.", "The structure's stability wasn't tested in HSE06.", "The values leave out spin–orbit coupling.", "The remaining notes are on the crystal's structure and ground state.", "In a wide-gap oxide of Ti, V, Nb, Ta, Mo or W, the gap in r²SCAN+rVV10 is typically 0 to 15% below the measured edge of absorption, by our tests."], "caution": "The crystal's structure or ground state is in some doubt; see the notes after the results.", "structure": {"cell": {"a": 5.955, "c": 5.417}, "sites": [["Zr", "1a", 0, 0, 0], ["W", "2d", "1/3", "2/3", 0.3132], ["O", "2d", "1/3", "2/3", 0.631], ["O", "6i", 0.1675, 0.8325, 0.2133]], "relaxed_in": "r²SCAN+rVV10", "starting_structure": "a calculated one from the Alexandria database"}, "values": {"electronic_permittivity": 3.53, "refractive_index": 1.88, "principal_refractive_indices": [1.802, 1.917, 1.917], "birefringence": 0.115, "reflectance_below_the_gap": 0.093, "electronic_polarisability_Å3_per_formula_unit": 18.2, "electronic_permittivity_tensor": [[3.67, 0, 0], [0, 3.67, 0], [0, 0, 3.25]], "born_charges_e": [{"site": "Zr", "mean": 7.09, "tensor": [[7.77, 0, 0], [0, 7.77, 0], [0, 0, 5.73]]}, {"site": "W", "mean": 4.69, "tensor": [[5.01, 0, 0], [0, 5.01, 0], [0, 0, 4.04]]}, {"site": "O1", "mean": -1.29, "tensor": [[-0.72, 0, 0], [0, -0.72, 0], [0, 0, -2.43]]}, {"site": "O2", "mean": -2.31, "tensor": [[-3.62, 1.55, -1.48], [1.55, -1.83, 0.86], [-1.23, 0.71, -1.49]]}]}, "ground_state": {"method": "r²SCAN+rVV10", "program": "dft", "energy_above_hull_meV_per_atom": 82, "magnetic_order": "none"}, "notes_on_the_results": {"notes": ["The remaining notes are on the crystal's structure and ground state.", "The crystal's relaxation moved far from the starting structure.", "Another structure of this formula, one built by analogy with a form of ZrMo₂O₈, in space group C2/m, lies 20 meV per atom below the crystal."]}, "run_times": {"this_property": ["HSE06 single point (11 atoms, 18 k-points): 7 s on 16 vCPUs (AMD EPYC).", "HSE06 DFPT permittivity and Born charges with their ground state (11 atoms, 18 k-points, further k-points of its own for the field's response): 25 s on 16 vCPUs (AMD EPYC).", "Together these used 8.5 vCPU-minutes."]}}